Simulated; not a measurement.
{"formula": "CsNO3", "space_group": "P3_1", "property": "relaxed structure and ground state", "method": {"name": "PBE", "program": "VASP 6.6.1", "in_general": "The crystal is relaxed with density functional theory in VASP, a plane-wave PAW code, using PBE, a GGA functional, with spin. DFT starts from a learned potential's guess (PET-MAD or PET-OMat) where that lies near the starting structure, and from the starting structure too where the guess goes far. A few collinear magnetic orders are tried wherever a moment survives, and the relaxation keeps the starting symmetry unless such an order lowers it. All this is at 0 K, for perfectly ordered crystals, without zero-point energy, spin–orbit coupling, a Hubbard U or long-range dispersion forces. VASP gives the energies, forces and stresses, and our own optimiser moves the atoms and the cell, with the stress corrected for the finite cutoff."}, "values": {"volume_Å3_per_atom": 19.15, "density_g_per_cm3": 3.38, "formation_energy_eV_per_atom": -1.013, "band_gap_eV": 3.36, "least_direct_gap_eV": 3.38, "magnetic_order": "none"}, "structure": {"cell": {"a": 11.205, "c": 7.926}, "sites": [["Cs", "3a", 0.0983, 0.22, 0], ["Cs", "3a", 0.1109, 0.5542, 0.3494], ["Cs", "3a", 0.4463, 0.2303, 0.3694], ["N", "3a", 0.0963, 0.893, 0.1387], ["N", "3a", 0.13, 0.5918, 0.8264], ["N", "3a", 0.4618, 0.2239, 0.8973], ["O", "3a", 0.023, 0.2429, 0.4346], ["O", "3a", 0.066, 0.8132, 0.2634], ["O", "3a", 0.0722, 0.4649, 0.7967], ["O", "3a", 0.0971, 0.6378, 0.9534], ["O", "3a", 0.1114, 0.1113, 0.3819], ["O", "3a", 0.2237, 0.6768, 0.7274], ["O", "3a", 0.4133, 0.301, 0.9327], ["O", "3a", 0.4214, 0.1466, 0.7696], ["O", "3a", 0.5536, 0.2239, -0.0076]], "relaxed_in": "PBE", "starting_structure": "a calculated one from the Materials Project", "before_relaxation": {"space_group": "P3_1", "cell": {"a": 10.846, "c": 7.681}, "sites": [["Cs", "3a", 0.099, 0.2217, 0], ["Cs", "3a", 0.1089, 0.5537, 0.3512], ["Cs", "3a", 0.4451, 0.2305, 0.3765], ["N", "3a", 0.0977, 0.8997, 0.1348], ["N", "3a", 0.136, 0.5983, 0.8257], ["N", "3a", 0.4677, 0.2278, 0.9083], ["O", "3a", 0.0091, 0.2324, 0.4275], ["O", "3a", 0.0718, 0.8179, 0.2624], ["O", "3a", 0.0745, 0.4668, 0.8003], ["O", "3a", 0.103, 0.6503, 0.9523], ["O", "3a", 0.1097, 0.1049, 0.3781], ["O", "3a", 0.2337, 0.6821, 0.7225], ["O", "3a", 0.4222, 0.3107, 0.9466], ["O", "3a", 0.4229, 0.1486, 0.7768], ["O", "3a", 0.561, 0.224, 0.0044]]}}, "notes_on_the_results": {"notes": ["Relaxed CsNO₃: space group P3_1, 45 atoms in the primitive cell, 19.15 Å³ per atom, 3.38 g/cm³", "Neighbours: Cs1 has 12 O at 3.20 to 3.69 Å. Cs2 and Cs3 have 11 O at 3.19 to 3.65 Å [more O from 3.77 Å]. N1, N2 and N3 have 3 O at 1.26 to 1.28 Å. O1, O2, O4, O5, O6, O8 and O9 have 1 N at 1.26 to 1.28 Å and 4 Cs at 3.19 to 3.69 Å. O3 and O7 have 1 N at 1.26 Å and 3 Cs at 3.22 to 3.65 Å. The shortest Cs–N distance is 3.74 Å.", "Formation energy: −1.013 eV per atom, from bcc Cs (space group Im-3m), N₂ molecules and O₂ molecules.", "Magnetism: no moments survive from a start with parallel spins.", "Band gap (PBE): 3.36 eV, indirect, from Γ to L. The least direct gap is 3.38 eV, at L."]}, "run_times": {"this_calculation": ["The learned potential PET-MAD, first guess at the structure, which DFT may not use (45 atoms): 22 s on 4 vCPUs (Intel Xeon).", "VASP, PBE single point, 2 runs (45 atoms): 1.9 min (9 k-points, spin-polarised, light settings) and 4.7 min (36 k-points) on 32 vCPUs (AMD EPYC).", "The learned potential PET-OMat, finite-difference Hessian to precondition DFT's relaxation (45 atoms): 25 s on 4 vCPUs (AMD EPYC).", "VASP, PBE relaxation (45 atoms, 9 k-points, 7 steps): 9.4 min on 32 vCPUs (AMD EPYC).", "VASP, PBE single point with band energies (45 atoms, 12 k-points, bands at 29 k-points): 7.0 min on 32 vCPUs (AMD EPYC).", "Together these used 12 vCPU-hours."]}}